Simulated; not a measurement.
{"formula": "LaCu2ScO2Se2", "space_group": "P4mm", "property": "phonon spectrum", "method": {"name": "harmonic phonons by finite displacements in r²SCAN", "program": "Our DFT code for the forces and phonopy 4.13 for the interpolation, with our own scripts for the force constants and sums", "known_error": "In our tests of r²SCAN, 11 of 136 crystals with a measured structure had an imaginary mode, and in 7 crystals whose lowest mode was at 20i to 73i cm⁻¹, VASP's lay within 9 cm⁻¹ of it."}, "notes": ["The force constants are from frozen waves at 8 distinct wavevectors, on a superlattice that is at least 10 Å across.", "The LO–TO splitting is from Born charges and ε∞ found by perturbation theory in our DFT code with r²SCAN.", "The optical frequencies at Γ are without the shift of the longitudinal modes.", "The zone's boundary is listed only where a wave doubles the cell.", "The dispersion's lines are in the reciprocal axes of the conventional cell, and run from Γ up to the wave that doubles the primitive cell. A point with * is interpolated, which is least sure for the lowest branches, and can make a real mode imaginary. At ζ = 0 the longitudinal modes have their shift for that direction.", "A negative frequency is an imaginary one.", "The remaining notes are on the crystal's structure and ground state.", "r²SCAN binds monovalent Cu in oxides too weakly against divalent Cu and the metal, by about 0.1 eV for each Cu atom in our test against measurement. So it makes Cu₂O unstable against CuO and Cu, though the real one is stable.", "r²SCAN puts Cu's and Ag's filled d levels too high, so such a compound's gap is typically 0.6 to 1.1 eV too narrow, and can close."], "caution": "Some of these results are doubtful; see the notes after them.", "structure": {"cell": {"a": 3.876, "c": 8.786}, "sites": [["La", "1a", 0, 0, 0], ["Cu", "2c", 0.5, 0, 0.3699], ["Sc", "1b", 0.5, 0.5, 0.7463], ["O", "2c", 0.5, 0, 0.8433], ["Se", "1a", 0, 0, 0.5428], ["Se", "1b", 0.5, 0.5, 0.1851]], "relaxed_in": "r²SCAN", "starting_structure": "a calculated one from the Open Quantum Materials Database"}, "values": {"has_imaginary_modes": true, "most_imaginary_frequency_cm-1": -31, "most_imaginary_at": "Z", "highest_frequency_cm-1": 581, "optical_frequencies_at_gamma_cm-1": [39, 39, 71, 71, 96, 99, 112, 112, 153, 153, 157, 162, 162, 184, 259, 302, 302, 324, 462, 484, 484], "highest_longitudinal_frequency_at_gamma_cm-1": 566, "frequencies_at_zone_boundary_cm-1": {"Z": [-31, -31, 46, 46, 68, 72, 72, 80, 97, 123, 123, 140, 140, 167, 167, 177, 193, 260, 303, 303, 323, 484, 484, 566], "R": [34, 55, 62, 68, 76, 85, 98, 115, 130, 135, 141, 143, 158, 172, 182, 190, 237, 274, 349, 363, 379, 427, 498, 498], "X": [34, 53, 62, 73, 77, 88, 100, 116, 133, 134, 142, 143, 160, 171, 180, 190, 237, 272, 352, 366, 379, 427, 494, 495], "A": [53, 53, 59, 78, 81, 97, 118, 135, 135, 170, 170, 170, 179, 179, 197, 219, 249, 292, 292, 310, 316, 316, 557, 580], "M": [55, 55, 59, 78, 81, 97, 118, 134, 134, 168, 168, 170, 180, 180, 197, 219, 249, 292, 292, 310, 315, 315, 558, 581]}, "dispersion_cm-1": {"(ζ, 0, 0)": {"ζ = 0": [0, 0, 0, 39, 51, 71, 72, 96, 99, 112, 143, 153, 153, 157, 162, 163, 184, 259, 302, 324, 421, 462, 484, 485], "ζ = 1/8*": [16, 25, 46, 51, 68, 73, 73, 95, 97, 115, 149, 152, 159, 161, 166, 171, 186, 250, 310, 324, 432, 448, 479, 492], "ζ = 1/4*": [34, 43, 64, 65, 68, 87, 89, 98, 109, 123, 147, 154, 157, 165, 174, 186, 211, 243, 326, 331, 412, 465, 465, 500], "ζ = 3/8*": [35, 55, 63, 68, 74, 87, 100, 106, 129, 131, 141, 150, 158, 169, 179, 188, 231, 260, 338, 360, 384, 443, 484, 501], "ζ = 1/2": [34, 53, 62, 73, 77, 88, 100, 116, 133, 134, 142, 143, 160, 171, 180, 190, 237, 272, 352, 366, 379, 427, 494, 495]}, "(ζ, ζ, 0)": {"ζ = 0": [0, 0, 0, 39, 51, 71, 72, 96, 99, 112, 143, 153, 153, 157, 162, 163, 184, 259, 302, 324, 421, 462, 484, 485], "ζ = 1/8*": [28, 40, 52, 56, 69, 73, 89, 94, 94, 127, 151, 157, 164, 166, 171, 174, 186, 247, 295, 326, 430, 460, 465, 504], "ζ = 1/4": [56, 58, 65, 68, 70, 88, 95, 96, 132, 149, 156, 159, 170, 172, 185, 193, 223, 259, 282, 325, 388, 410, 515, 537], "ζ = 3/8*": [56, 57, 61, 76, 79, 97, 103, 123, 139, 163, 165, 172, 173, 177, 194, 202, 266, 269, 284, 319, 343, 343, 547, 569], "ζ = 1/2": [55, 55, 59, 78, 81, 97, 118, 134, 134, 168, 168, 170, 180, 180, 197, 219, 249, 292, 292, 310, 315, 315, 558, 581]}, "(0, 0, ζ)": {"ζ = 0": [0, 0, 0, 39, 39, 71, 71, 96, 107, 112, 112, 153, 153, 162, 162, 181, 190, 259, 302, 302, 324, 484, 484, 566], "ζ = 1/8*": [-14, -14, 20, 41, 41, 71, 71, 96, 104, 113, 113, 151, 151, 163, 163, 180, 190, 259, 303, 303, 324, 484, 484, 566], "ζ = 1/4*": [-24, -24, 39, 44, 44, 72, 72, 97, 98, 116, 116, 147, 147, 165, 165, 179, 192, 260, 303, 303, 324, 484, 484, 566], "ζ = 3/8*": [-29, -29, 46, 46, 57, 72, 72, 89, 97, 120, 120, 142, 142, 167, 167, 178, 193, 260, 303, 303, 323, 484, 484, 566], "ζ = 1/2": [-31, -31, 46, 46, 68, 72, 72, 80, 97, 123, 123, 140, 140, 167, 167, 177, 193, 260, 303, 303, 323, 484, 484, 566]}}, "density_of_states": {"bin_width_cm-1": 40, "percent_of_modes": [2, 19, 12, 15, 19, 2, 6, 4, 6, 3, 2, 2, 4, 3, 1], "percent_imaginary": 0.1}, "mean_frequency_cm-1": null, "zero_point_energy_meV_per_atom": null, "vibrational_entropy_J_per_K_mol_atoms": null, "isochoric_heat_capacity_J_per_K_mol_atoms": null}, "ground_state": {"method": "r²SCAN", "program": "our DFT code", "energy_above_hull_meV_per_atom": 101, "magnetic_order": "none"}, "notes_on_the_results": {"notes": ["There are imaginary modes at 1 of the 8 wavevectors that were calculated. The lowest calculated mode is 31i cm⁻¹ at Z. It has 28% of its kinetic energy on La, 28% on Se, 20% on Sc and 18% on Cu, and moves the atoms mostly perpendicular to c. Sc moves furthest. So the crystal would distort at 0 K, unless zero-point motion prevents it. Heat can make such a structure stable, which harmonic phonons can't show.", "The sums over the modes don't count as values, since they need every mode to be real. With every imaginary mode, which is 0.1% of all, taken as a real one of the same size, the sums over the zone give a mean frequency of 201 cm⁻¹, a zero-point energy of 37.4 meV per atom, and at 298 K an entropy of 33.1 and a heat capacity of 22.5 J/(K·mol of atoms)."]}, "run_times": {"this_property": ["Our DFT code, r²SCAN single point, 13 runs (8 atoms, 256 k-points): 25 to 56 s each on 4 vCPUs (Intel Xeon), summing to 11 min.", "Our DFT code, r²SCAN single point, 44 runs: from 16 s (16 atoms, 128 k-points) to 1.9 min (32 atoms, 64 k-points) on 16 vCPUs, summing to 36 min.", "Our DFT code, r²SCAN DFPT permittivity and Born charges with their ground state (8 atoms, 192 k-points, further k-points of its own for the field's response): 52 s on 16 vCPUs (Intel Xeon).", "phonopy, phonon spectrum and thermal properties from given force constants (8 atoms): 1 s on 4 vCPUs (AMD EPYC).", "phonopy, phonon density of states from given force constants (8 atoms): 1 s on 4 vCPUs (AMD EPYC).", "phonopy, phonon dispersion from given force constants (8 atoms): 1 s on 4 vCPUs (AMD EPYC).", "Together these used 11 vCPU-hours."]}}